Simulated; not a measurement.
{"formula": "AuSbSe", "space_group": "Pm", "property": "Bader charges", "method": {"name": "r²SCAN, with Bader's analysis of the density", "program": "our DFT code", "known_error": "In our tests on over 100 crystals, our DFT code's and VASP's mean charges of an element differed by 0.01 e in the median, and by about 0.3 e at most, in perchlorates, where our DFT code's match a calculation with all the electrons."}, "notes": ["Sites are numbered by element in the order of the structure's list, and are given only where an element's atoms differ by 0.05 e or more.", "A Bader charge is not an oxidation state: in a salt it's usually smaller, and in an alloy it also counts how the atoms share the space.", "Our own script averages the atoms' charges, and gives any maximum of the density on a bond between two like atoms of a non-metal or metalloid to those atoms.", "Electrons between the atoms, as in an electride, count as an atom's unless the density has a maximum there.", "The values leave out spin–orbit coupling."], "caution": "The crystal's structure or ground state is in some doubt; see the notes after the results.", "values": {"mean_charges_e": {"Au": -0.29, "Sb": 0.74, "Se": -0.44}, "charges_of_unlike_sites_e": {"Au1": -0.19, "Au2": -0.39, "Sb1": 0.67, "Sb2": 0.8, "Se1": -0.54, "Se2": -0.35}, "mean_basin_volumes_Å3": {"Au": 23.8, "Sb": 23.5, "Se": 24.6}}, "structure": {"cell": {"a": 4.29, "b": 5.616, "c": 6.338, "beta": 109.63}, "sites": [["Au", "1a", 0, 0, 0], ["Au", "1b", 0.3374, 0.5, 0.6608], ["Sb", "1a", 0.3027, 0, 0.6973], ["Sb", "1b", 0.6336, 0.5, 0.3559], ["Se", "1a", 0.7343, 0, 0.3118], ["Se", "1b", 0.083, 0.5, 0.983]], "relaxed_in": "r²SCAN", "starting_structure": "a calculated one from the Alexandria database"}, "ground_state": {"method": "r²SCAN", "program": "our DFT code", "energy_above_hull_meV_per_atom": 86, "magnetic_order": "none"}, "notes_on_the_results": {"notes": ["The remaining notes are on the crystal's structure and ground state.", "The crystal lies 86 meV per atom above another structure of this formula, one built by analogy with a form of AuSbTe, in space group C2/c."]}, "run_times": {"this_property": ["Our DFT code, r²SCAN single point with Bader charges (6 atoms, 648 k-points): 1.8 min on 4 vCPUs (Intel Xeon)."]}}